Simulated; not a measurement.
{"formula": "Ca3LaIr8", "space_group": "P3m1", "property": "Bader charges", "method": {"name": "r²SCAN, with Bader's analysis of the density", "program": "our DFT code", "known_error": "In our tests on over 100 crystals, our DFT code's and VASP's mean charges of an element differed by 0.01 e in the median, and by about 0.3 e at most, in perchlorates, where our DFT code's match a calculation with all the electrons."}, "notes": ["Sites are numbered by element in the order of the structure's list, and are given only where an element's atoms differ by 0.05 e or more.", "A Bader charge is not an oxidation state: in a salt it's usually smaller, and in an alloy it also counts how the atoms share the space.", "Our own script averages the atoms' charges, and gives any maximum of the density on a bond between two like atoms of a non-metal or metalloid to those atoms.", "Electrons between the atoms, as in an electride, count as an atom's unless the density has a maximum there.", "The values leave out spin–orbit coupling."], "values": {"mean_charges_e": {"Ca": 1.37, "La": 1.51, "Ir": -0.7}, "charges_of_unlike_sites_e": {"Ir1": -0.6, "Ir2": -0.62, "Ir3": -0.74, "Ir4": -0.73}, "mean_basin_volumes_Å3": {"Ca": 12.0, "La": 18.7, "Ir": 20.3}}, "structure": {"cell": {"a": 5.342, "c": 8.783}, "sites": [["Ca", "1a", 0, 0, 0], ["Ca", "1a", 0, 0, 0.3571], ["Ca", "1b", "1/3", "2/3", 0.4875], ["La", "1b", "1/3", "2/3", 0.8542], ["Ir", "1c", "2/3", "1/3", 0.4257], ["Ir", "1c", "2/3", "1/3", 0.9281], ["Ir", "3d", 0.4972, 0.5028, 0.1772], ["Ir", "3d", 0.8369, 0.1631, 0.6727]], "relaxed_in": "r²SCAN", "starting_structure": "a calculated one from the Alexandria database"}, "ground_state": {"method": "r²SCAN", "program": "our DFT code", "energy_above_hull_meV_per_atom": 11, "magnetic_order": "none"}, "notes_on_the_results": {"notes": ["The remaining notes are on the crystal's structure and ground state.", "Spin–orbit coupling takes the ground state's density of states at the Fermi level from 0.60 to 0.73 per eV per atom."]}, "run_times": {"this_property": ["Our DFT code, r²SCAN single point with Bader charges (12 atoms, 450 k-points): 56 s on 4 vCPUs (AMD EPYC)."]}}